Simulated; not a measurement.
{"formula": "V6O13", "space_group": "C2/m", "property": "relaxed structure and formation energy", "method": {"name": "r²SCAN+U (U = 1 eV on V)", "program": "dft", "known_error": "On oxides and halides with a U in our tests, it missed measured formation enthalpies by 0.03 eV per atom and volumes by 1% on average. Its competing phases and elements may have used any of our builds. Put on one zero, their energies agreed within 0.13 meV per atom in nine of ten, but about one magnetic run in fifty ended in another state."}, "notes": ["The hull is built from a list of measured and predicted phases of these elements, in the same method. Most of those were relaxed by a learned potential and then loosely by DFT, which in a few left the potential's cell as it was.", "The energies of the metals with a U, and of O₂, F₂ and Cl₂, each have a shift that is fitted to measured formation enthalpies.", "The states at the Fermi level are averaged over about 0.1 eV.", "A label such as V1 counts that element's sites, in the structure's order.", "The formation energy is relative to V's fitted energy and O₂'s fitted energy.", "r²SCAN+U can choose the wrong magnetic order, or give one to a crystal that really has none.", "A U can give moments to a compound with one d electron that really has none, as it does the metal SrVO₃, and VO₂, whose ions really pair."], "caution": "Some of these results are doubtful; see the notes after them.", "values": {"formation_energy_eV_per_atom": -2.405, "energy_above_hull_meV_per_atom": 0, "band_gap_eV": 0.0, "states_at_fermi_level_per_eV_per_atom": 0.1, "unenhanced_sommerfeld_coefficient_mJ_per_K2_per_mol_of_atoms": 0.23, "density_g_per_cm3": 3.92, "volume_Å3_per_atom": 11.44, "magnetic_order": "ferromagnetic", "kind_of_order_is_decided_in_this_method": false, "net_moment_μB_per_formula_unit": 4.0, "dimensions_of_bonding": 3, "is_polar": false, "nearest_neighbours_Å": {"V–O": 1.64}, "neighbours": {"V1": "6 O at 1.64 to 2.31 Å [VO₆ octahedron, uneven bonds, angles 74 to 105°]", "V2": "6 O at 1.75 to 2.06 Å [VO₆ octahedron, uneven bonds, angles 78 to 102°]", "V3": "6 O (1 at 1.65, 4 at 1.92 to 1.97 and 1 at 2.26 Å) [VO₆ octahedron, uneven bonds, angles 77 to 104°]", "O1": "2 V at 1.75 Å (180° apart)", "O2": "3 V (1 at 1.73, 1 at 1.94 and 1 at 2.31 Å, the nearest two 152° apart)", "O3 and O4": "2 V (1 at 1.64 to 1.65 and 1 at 1.96 to 1.98 Å) (176 to 179° apart)", "O5": "4 V (2 at 1.92, 1 at 2.07 and 1 at 2.26 Å)", "O6 and O7": "3 V at 1.87 to 2.06 Å"}, "shortest_distances_of_other_pairs_Å": {"V–V": 3.02}, "lowest_mixture_of_other_formulas": [{"formula": "V3O7", "space_group": "C2/c", "share_of_atoms": 0.526, "formation_energy_eV_per_atom": -2.347, "structure_is_from": "the Materials Project"}, {"formula": "VO2", "space_group": "P2_1/c", "share_of_atoms": 0.474, "formation_energy_eV_per_atom": -2.465, "structure_is_from": "our own calculations"}], "energy_above_that_mixture_meV_per_atom": -2}, "measured": ["Measured at an unlisted temperature: a = 11.922 Å, b = 3.680 Å, c = 10.138 Å and β = 100.87° (Dernier, Materials Research Bulletin 9, 955, 1974; COD 1542187). The relaxed volume is 0.4% smaller. In the measured cell, the relaxed fractional coordinates put every atom within 0.06 Å of its measured place.", "Measured on V6O13 (phase not stated): band gap 0.12 eV (100 K, insulating phase, approximate, angle-integrated photoemission gap, soft X-ray photoemission).", "Measured: density 3.91 g/cm³.", "Measured: density 3.9 g/cm³ (monoclinic).", "Measured: formation enthalpy -1062 kcal/mol (298 K).", "Measured: formation enthalpy -4456 kJ/mol (298 K).", "Measured: volume 11.49 Å³/atom (diffraction)."], "structure": {"cell": {"a": 11.919, "b": 3.662, "c": 10.144, "beta": 100.83}, "sites": [["V", "4i", 0.0868, 0, 0.6385], ["V", "4i", 0.1474, 0, 0.0019], ["V", "4i", 0.2125, 0, 0.364], ["O", "2a", 0, 0, 0], ["O", "4i", 0.0607, 0, 0.4069], ["O", "4i", 0.1135, 0, 0.8033], ["O", "4i", 0.1772, 0, 0.1987], ["O", "4i", 0.2482, 0, 0.591], ["O", "4i", 0.3196, 0, 0.9991], ["O", "4i", 0.3806, 0, 0.3852]], "relaxed_in": "r²SCAN+U (U = 1 eV on V)", "before_relaxation": {"source": "a measured one from the Crystallography Open Database", "space_group": "C2/m", "cell": {"a": 11.922, "b": 3.68, "c": 10.138, "beta": 100.87}, "sites": [["V", "4i", 0.0874, 0, 0.6369], ["V", "4i", 0.1482, 0, 0.0004], ["V", "4i", 0.2132, 0, 0.3651], ["O", "2a", 0, 0, 0], ["O", "4i", 0.0626, 0, 0.4086], ["O", "4i", 0.114, 0, 0.8031], ["O", "4i", 0.1782, 0, 0.2006], ["O", "4i", 0.251, 0, 0.5923], ["O", "4i", 0.3212, 0, 0.9948], ["O", "4i", 0.3819, 0, 0.3878]]}}, "notes_on_the_results": {"notes": ["A learned potential took the relaxation's first steps, and DFT finished it. Its relaxation looked for no distortion of lower symmetry, except any that an order of spins or orbitals brings. A separate calculation of its harmonic phonons, in the same method, gave an imaginary mode. That may mean that the crystal would distort at 0 K, but in a metal or a magnet it can also be only an error of that calculation. These values are for the structure as given.", "Through its 6 O, V1 shares edges with 4 V, and corners with 4 V (V–O–V 150 to 179°). Through its 6 O, V2 shares edges with 2 V, and corners with 5 V (V–O–V 156 to 180°). Through its 6 O, V3 shares edges with 5 V, and corners with 4 V (V–O–V 144 to 176°).", "Another structure of this formula, one from the Materials Project in space group Cm, lies 1 meV per atom below the crystal, which counts as a tie, and has nearly the same volume.", "The relaxed crystal is itself among the listed phases, one from the Materials Project, and the Materials Project or the COD lists a sample in its space group.", "The magnetic order is undecided, since the lowest states are too close to rank with confidence.", "Occupations of the d shells' natural orbitals, out of 1 for each spin, with U = 1 eV on V: V1, majority 0.41, 0.36, 0.34 × 3 and minority 0.34, 0.33, 0.27, 0.26, 0.21; V2, majority 0.67, 0.65, 0.33, 0.28, 0.22 and minority 0.30, 0.26, 0.18, 0.14, 0.13; V3, majority 0.88, 0.34, 0.31 × 2, 0.28 and minority 0.30, 0.26, 0.22, 0.21, 0.10.", "The electrons with a U may settle in several states, and this is the lowest that a search found in this cell.", "Its electrons could fill whole bands, but these overlap the next by at least 0.77 eV.", "The crystal comes out as a metal with its U, which suits insulators: a U favours moments, and an order of charges or orbitals that would open a gap can be missed."]}, "run_times": {"relaxation_and_ground_state": ["r²SCAN+U single point, 10 runs (19 atoms, spin-polarised): from 6 s (30 k-points, light settings) to 2.5 min (432 k-points) on 4 vCPUs, summing to 7.4 min.", "r²SCAN+U single point, 33 runs: from 6 s (19 atoms, 144 k-points, light settings) to 90 s (38 atoms, 324 k-points, spin-polarised) on 16 vCPUs, summing to 12 min.", "r²SCAN+U search for the lowest filling of the orbitals, 2 runs (19 atoms, 15 k-points, spin-polarised, light settings): 7 to 14 s each on 4 vCPUs (Intel Xeon 6975P-C).", "r²SCAN+U relaxation, 3 runs (spin-polarised): from 34 s (19 atoms, 200 k-points, 6 steps) to 62 s (19 atoms, 180 k-points, 7 steps) on 16 vCPUs (AMD EPYC), summing to 2.5 min.", "r²SCAN+U single point, 12 runs (spin-polarised, light settings): from 19 s (19 atoms, 144 k-points) to 87 s (76 atoms, 36 k-points) on 16 vCPUs, summing to 8.7 min.", "r²SCAN+U relaxation (38 atoms, 60 k-points, spin-polarised, 10 steps): 4.6 min on 16 vCPUs (AMD EPYC).", "r²SCAN+U single point with band energies (19 atoms, 648 k-points, bands at 283 k-points, spin-polarised): 44 s on 16 vCPUs (AMD EPYC).", "r²SCAN+U single point with band energies (19 atoms, 648 k-points, bands at 37 k-points, spin-polarised): 91 s on 4 vCPUs (Intel Xeon 6975P-C).", "Together these used 8.3 vCPU-hours."]}}